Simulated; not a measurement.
{"formula": "Cs2CdZnSb2", "space_group": "Ibam", "property": "plasma frequency and Fermi velocity", "method": {"name": "r²SCAN+rVV10", "program": "The DFT code and BoltzTraP2 26.3.1", "known_error": "In our tests on 28 metals, its plasma frequencies missed the measured ones by 13% in the median and were mostly too high, most of all in the magnets Fe and FeSn, at 1.7 and 2.6 times the measured."}, "notes": ["BoltzTraP2 interpolated the bands from 12926 irreducible k-points. The sums over the Fermi surface are at 300 K, without spin–orbit coupling. The plasma frequency is Drude's, unscreened. All electrons are taken to have one mean free path λ, which isn't calculated. Correlations that make electrons heavier are left out."], "caution": "Some of these results are doubtful; see the notes after them.", "values": {"plasma_frequency_eV": 1.44, "rms_fermi_velocity_1e5_m_per_s": 4.33, "resistivity_times_mean_free_path_1e-16_ohm_m2": 122, "lowest_plasma_frequency_eV": 0.27, "highest_plasma_frequency_eV": 1.76, "resistivity_times_mean_free_path_along_best_axis_1e-16_ohm_m2": 80.6, "resistivity_times_mean_free_path_along_worst_axis_1e-16_ohm_m2": null}, "structure": {"cell": {"a": 6.823, "b": 17.633, "c": 6.802}, "sites": [["Cs", "8j", 0.2404, 0.1753, 0], ["Cd", "4a", 0, 0, 0.25], ["Zn", "4b", 0.5, 0, 0.25], ["Sb", "8j", 0.231, 0.4107, 0]], "relaxed_in": "r²SCAN+rVV10", "starting_structure": "a calculated one from the Alexandria database"}, "ground_state": {"method": "r²SCAN+rVV10", "program": "dft", "energy_above_hull_meV_per_atom": 27, "magnetic_order": "none"}, "notes_on_the_results": {"notes": ["The plasma frequency is 1.76 eV along a, 1.74 along c and 0.27 along b, with a root mean square of 1.44. On their own k-mesh, these sums have 0.14 states per eV and atom at the Fermi level.", "The resistivity times λ is 80.6 × 10⁻¹⁶ Ω m² along a, 85.2 along c and 1800 along b, with a harmonic mean of 122. A product of over 999 isn't given as a value, since it is only rough, and the k-mesh's noise can make it far too low.", "These figures aren't quite converged: between the two densest k-meshes that were used, the lowest, the middle and the highest plasma frequency differ by 0.01, 0.11 and 0.09 eV, and their root mean square by 6%.", "In this method it has few carriers, whose number rests on a slight overlap of the bands, so these figures are only rough.", "The remaining notes are on the crystal's structure and ground state.", "The ground state's bands, in r²SCAN+rVV10, touch or overlap only slightly, and that functional can close a real gap.", "Spin–orbit coupling takes the ground state's density of states at the Fermi level from 0.12 to 0.08 per eV per atom."]}, "run_times": {"this_property": ["r²SCAN+rVV10 single point with band energies, 18 runs (12 atoms, 120 k-points): from 7 s (bands at 40 k-points) to 82 s (bands at 2,585 k-points) on 16 vCPUs, summing to 12 min.", "BoltzTraP2, band interpolation and Boltzmann transport, 5 runs (12 atoms): from 2 s (3 bands, 40 irreducible k-points) to 12 s (4 bands, 1,586 irreducible k-points) on 4 vCPUs (Intel Xeon), summing to 21 s.", "BoltzTraP2, band interpolation and Boltzmann transport, 2 runs (12 atoms, 4 bands): 53 s (4,426 irreducible k-points) and 9.7 min (12,926 irreducible k-points) on 32 vCPUs (AMD EPYC).", "Together these used 8.8 vCPU-hours."]}}